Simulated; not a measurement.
{"material": "amorphous Si₃N₄", "defect": "Mg in place of Si", "method": "These results are calculated by density functional theory, in the hybrid HSE06 unless a key names another functional. The film is modelled by 6 periodic cells, with no surface, which were chosen from 32 for a low energy, a wide gap and few dangling bonds. First learned NEP potentials quenched them from the melt at about 20 K/ps and a chosen density, with springs against gas molecules, and the learned PET-MAD-S 1.6 annealed those. r²SCAN then aged each by keeping whichever of over 100 local disturbances lowered it, and r²SCAN+rVV10 relaxed it to zero stress. Plain r²SCAN then relaxed its atoms once more. Each site is a random Si atom of a cell. The film only relaxes about the defect, and isn't melted or annealed with it, so an impurity that was there during growth may be bonded otherwise. Our plane-wave PAW DFT code relaxed each charge at fixed volume and spin, first in r²SCAN (500 eV) from distorted starts and from the neighbouring charges' structures, and then in HSE06 (450 eV) from the best of those, at Γ. Spin–orbit coupling and zero-point motion are left out. Charged cells have Kumagai and Oba's correction, and vertical levels that of Gake et al., both in our own code, with the film's dielectric constants from perturbation theory in r²SCAN, at Γ in one to three of its cells. A carrier that is trapped away from the defect gets a point charge of its own, even in a neutral cell. Where such a neutral has one pair and no spin, the defect's point charge is shifted by the dipole of the ions' moves. With a distant carrier the correction is rough, and can be off by more than the error stated below.", "known_error": "In our tests, mostly on vacancies, H and main-group guests in oxides and nitrides, a site's thermodynamic level in HSE06 moved by 0.05 eV in VASP at the same structures (root mean square), by 0.2 in a cell four times as large, and by 0.2 with 60% more starts, which moved a mean of six sites by 0.1. Most hardly moved, and a few by 1 eV or more. Those starts moved HSE06's vertical levels by 0.4 eV, and formation energies in both HSE06 and r²SCAN by 0.2, apart from two sites in Si₃N₄. Where we compared them, HSE06's gaps of such cells lay from about 1.5 eV under measured ones (SiO₂ and AlN) to about 1 over (Nb₂O₅), so whether a level near an edge is in a real film's gap isn't settled.", "check_against_measurements": "We found no measured level of an identified defect in an amorphous nitride. In HSE06, eleven vertical levels in amorphous oxides were 0.9 eV from measured absorption, photoemission and detrapping energies (root mean square), which misses our bar of 0.6, though an absorption also has the attraction that these leave out. The error in a change was 1.2 eV, against 2.1 for predicting none. HSE06's thermodynamic levels in two silicate glasses failed against redox potentials in melts: under 80% of pairs were in order, and changes were worse than predicting none. A melt compensates each charge and these cells don't, and the errors follow the defect's charge, by about 1 eV for each unit.", "definitions": "A level is the Fermi level at which two relaxed charges are equal in energy, whatever barrier lies between them. A vertical level keeps the atoms of its first charge, and has no attraction between electron and hole. Each method's edges are its own highest filled and lowest empty levels of the same cell with nothing added. They can be tail states, and they and the film's own traps can lie on the miscoordinated atoms that a fast quench leaves. U is the level at which a charge gains an electron less that at which it loses one. It is given only at sites where every carrier is on or beside the defect, and the spin on the Mg changes in both steps with no bond between anions made or broken, so its mean needn't be the difference of the mean levels. A carrier counts as spread if under about half of it lies in a sphere of 15 atoms' volume. So small a cell can't hold a shallow, hydrogen-like state. A state with no unpaired electron is spin-restricted. Each method has its own state of each charge, which is the lowest that it found before any correction, except that one with a spread carrier has to be 0.7 eV lower to count, and one with a carrier trapped elsewhere 0.5 eV. Charges that weren't tried can be lower, as the film itself can trap further carriers. A bond is any contact within 0.45 Å of the covalent radii's sum that no third atom bridges at over 80°. But two cations, or two anions, that have two N or O neighbours in common count as bonded only if they share a filled orbital near the gap. Formation energies have the Fermi level at the method's own valence edge, and exchange atoms with hcp Mg and Si. They leave out what the glass itself gained, where undoing the defect shows a gain. If the Mg held all the change, its formal valence would be the charge plus 4.", "charges_tried": ["0", "−1", "−2"], "sites": 6, "levels": [{"charges": "0/−1", "above_valence_edge_in_hse06_ev": null, "below_conduction_edge_in_hse06_ev": null, "above_valence_edge_by_site_in_hse06_ev": [null, 1.26, null, 1.45, null, 1.81], "above_valence_edge_where_all_carriers_are_on_or_beside_the_defect_in_hse06_ev": {"mean": 1.35, "standard_deviation": 0.13, "sites": 2}, "above_valence_edge_in_r2scan_ev": null, "notes_on_hse06": ["At 2 of the 6 sites the spin changes on the atoms beside the Mg, and hardly on the Mg itself.", "At 2 of the 6 sites there is no value, as our model of point charges can't reliably place the carriers of charge 0.", "At 1 of the 6 sites there is no value, as at charge 0 two holes may do better in the bond that they make in the cell with nothing added, which the search didn't settle.", "At 1 of the 6 sites a carrier lies mainly on the film's atoms beyond the defect's first neighbours at charge 0, in a trap that the film has anyway or that the defect made."]}, {"charges": "−1/−2", "above_valence_edge_in_hse06_ev": {"mean": 1.0, "standard_deviation": 0.37, "sites": 6}, "below_conduction_edge_in_hse06_ev": {"mean": 3.21, "standard_deviation": 0.31, "sites": 6}, "above_valence_edge_by_site_in_hse06_ev": [0.92, 1.46, 0.72, 1.44, 0.86, 0.59], "above_valence_edge_where_all_carriers_are_on_or_beside_the_defect_in_hse06_ev": {"mean": 1.03, "standard_deviation": 0.4, "sites": 5}, "above_valence_edge_in_r2scan_ev": {"mean": 0.59, "standard_deviation": 0.27, "sites": 6}, "notes_on_hse06": ["At 5 of the 6 sites the spin changes on the atoms beside the Mg, and hardly on the Mg itself.", "At 1 of the 6 sites a carrier lies mainly on the film's atoms beyond the defect's first neighbours at charge −1, in a trap that the film has anyway or that the defect made."]}, {"charges": "0/−2", "above_valence_edge_in_hse06_ev": null, "below_conduction_edge_in_hse06_ev": null, "above_valence_edge_by_site_in_hse06_ev": [null, 1.36, null, 1.45, null, 1.2], "above_valence_edge_where_all_carriers_are_on_or_beside_the_defect_in_hse06_ev": {"mean": 1.4, "standard_deviation": 0.06, "sites": 2}, "above_valence_edge_in_r2scan_ev": null, "notes_on_hse06": ["At 2 of the 6 sites there is no value, as our model of point charges can't reliably place the carriers of charge 0.", "At 1 of the 6 sites there is no value, as at charge 0 two holes may do better in the bond that they make in the cell with nothing added, which the search didn't settle.", "At 1 of the 6 sites a carrier lies mainly on the film's atoms beyond the defect's first neighbours at charge 0, in a trap that the film has anyway or that the defect made."]}], "vertical_levels": [{"from_charge": "−1", "to_charge": "−2", "above_valence_edge_in_hse06_ev": {"mean": 2.04, "standard_deviation": 0.55, "sites": 5}, "below_conduction_edge_in_hse06_ev": {"mean": 2.19, "standard_deviation": 0.5, "sites": 5}, "above_valence_edge_by_site_in_hse06_ev": [1.73, 2.73, 1.6, 2.54, null, 1.59], "notes_on_hse06": ["At 1 of the 6 sites there is no value, as a carrier lay away from the defect, the orbital nearest the gap wasn't the defect's, the changed state wasn't found on it, or a calculation failed. Any mean leaves such sites out."]}, {"from_charge": "−2", "to_charge": "−1", "above_valence_edge_in_hse06_ev": {"mean": 0.48, "sites": 1}, "below_conduction_edge_in_hse06_ev": {"mean": 4.0, "sites": 1}, "above_valence_edge_by_site_in_hse06_ev": [null, 0.48, null, null, null, null], "notes_on_hse06": ["At 5 of the 6 sites there is no value, as a carrier lay away from the defect, the orbital nearest the gap wasn't the defect's, the changed state wasn't found on it, or a calculation failed. Any mean leaves such sites out."]}], "states_in_hse06": [{"charge": "0", "sites_by_where_its_carriers_lie": null, "sites_where_it_is_the_lowest_of_the_charges_tried_somewhere_in_the_gap": 3, "sites_where_the_lowest_charge_is_unknown_as_one_has_no_energy": 3, "sites_by_unpaired_electrons": null, "sites_by_element_with_most_spin": null, "sites_with_a_new_bond_between_anions": null, "the_guests_spin_and_bonds_are_of": null, "bonds_of_the_added_Mg": null, "formation_energy_in_r2scan_ev": null}, {"charge": "−1", "sites_by_where_its_carriers_lie": {"on or beside the defect": 5, "some trapped elsewhere in the film": 1}, "sites_where_it_is_the_lowest_of_the_charges_tried_somewhere_in_the_gap": 1, "sites_where_the_lowest_charge_is_unknown_as_one_has_no_energy": 3, "sites_by_unpaired_electrons": {"1": 6}, "sites_by_element_with_most_spin": {"N": 6}, "the_guests_spin_and_bonds_are_of": "the 5 of these sites with no carrier elsewhere", "spin_on_the_added_Mg_where_the_state_has_unpaired_electrons": {"mean": 0.0, "standard_deviation": 0.0, "sites": 5}, "bonds_of_the_added_Mg": {"N": {"mean_number": 4.2, "mean_length_angstrom": 2.08}}, "formation_energy_in_r2scan_ev": {"mean": 2.71, "standard_deviation": 1.03, "sites": 6}}, {"charge": "−2", "sites_where_it_is_the_lowest_of_the_charges_tried_somewhere_in_the_gap": 3, "sites_where_the_lowest_charge_is_unknown_as_one_has_no_energy": 3, "sites_by_unpaired_electrons": {"0": 6}, "bonds_of_the_added_Mg": {"N": {"mean_number": 4.0, "mean_length_angstrom": 2.04}, "Si": {"mean_number": 0.2, "mean_length_angstrom": 2.54}}, "formation_energy_in_r2scan_ev": {"mean": 3.3, "standard_deviation": 1.13, "sites": 6}}], "film": {"cells": 6, "atoms_in_a_cell": {"N": 64, "Si": 48}, "atoms_of_all_its_cells_by_number_of_bonds_in_r2scan": {"N": {"2": 9, "3": 355, "4": 20}, "Si": {"4": 277, "5": 11}}, "density_in_r2scan_rvv10_g_per_cm3": 3.07, "static_dielectric_constant_in_r2scan": 8.51, "electronic_dielectric_constant_in_r2scan": 4.21, "gap_in_hse06_ev": 4.21, "gap_in_r2scan_ev": 3.29, "cells_found_to_trap_one_hole_stably_with_nothing_added_in_hse06": "6 of 6", "level_of_that_hole_above_valence_edge_in_hse06_ev": {"mean": 0.37, "standard_deviation": 0.08, "sites": 6}, "cells_found_to_trap_one_electron_stably_with_nothing_added_in_hse06": "6 of 6", "level_of_that_electron_above_valence_edge_in_hse06_ev": {"mean": 3.05, "standard_deviation": 0.23, "sites": 6}}, "run_times": ["a batch of r²SCAN relaxations in our DFT code, 66 runs (112 atoms): 10 to 665 s each on 16 vCPUs (AMD EPYC, Intel Xeon).", "a batch of HSE06 relaxations in our DFT code, 41 runs (112 atoms): 22 to 1,232 s each on 16 vCPUs (AMD EPYC).", "a batch of HSE06 single points in our DFT code, 5 runs (112 atoms): 24 to 106 s each on 16 vCPUs (AMD EPYC).", "a further HSE06 relaxation in our DFT code, 2 runs (112 atoms): 51 to 785 s each on 16 vCPUs (Intel Xeon).", "a further r²SCAN relaxation in our DFT code, 3 runs: 20 to 56 s each on 8 vCPUs (Intel Xeon).", "a further HSE06 relaxation in our DFT code, 3 runs: 48 to 95 s each on 8 vCPUs (Intel Xeon).", "a further r²SCAN relaxation in our DFT code, 15 runs (112 atoms): 47 to 84 s each on 4 vCPUs (Intel Xeon)."]}